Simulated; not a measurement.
{"formula": "GaSnBi2", "space_group": "P4/mmm", "property": "Mössbauer parameters", "of": {"nucleus": "119Sn"}, "method": {"name": "r²SCAN+rVV10", "program": "dft", "known_error": "In our tests its isomer shifts missed 27 measured ones by 0.12 mm/s on average, and its splittings were typically a quarter off, and too large for tin(II)."}, "notes": ["The parameters are for atoms at rest. Velocities are for the γ ray of 23.87 keV. The splitting has the sign of eQVzz, for the excited level's tabulated quadrupole moment Q of −132 mb (Stone, IAEA, INDC(NDS)-0833, 2021).", "The isomer shift is against CaSnO₃ or SnO₂, from the density at the nucleus by a straight line that is fitted to the measured shifts of 27 sites. How well it ranks similar crystals hasn't been tested.", "Spin–orbit coupling is left out, which can move the gradients at and beside Sn and Bi. In our tests it moved some heavy elements' by next to nothing, and Bi's in Bi₂Se₃ by over half."], "structure": {"cell": {"a": 4.83, "c": 4.727}, "sites": [["Ga", "1a", 0, 0, 0], ["Sn", "1c", 0.5, 0.5, 0], ["Bi", "2e", 0, 0.5, 0.5]], "relaxed_in": "r²SCAN+rVV10", "starting_structure": "a calculated one from the Alexandria database"}, "values": {"sites": {"Sn": {"isomer_shift_mm_per_s": 3.07, "quadrupole_splitting_mm_per_s": -0.07, "Vzz_1e21_V_per_m2": 0.84, "asymmetry": 0, "Vzz_axis": "along c"}}}, "ground_state": {"method": "r²SCAN+rVV10", "program": "dft", "energy_above_hull_meV_per_atom": 218, "magnetic_order": "none"}, "notes_on_the_results": {"notes": ["At Sn, a coarser mesh of k-points changes the quadrupole splitting by 0.01 mm/s.", "By Löwdin's projections, Sn's valence shell holds 1.75 s and 2.18 p electrons, of which the p orbital along the axis of Vzz holds 0.72 electrons, and the two across it 0.73 each on average. These counts move charge from anions to cations, so they compare only between sites with like neighbours, and to about 0.03 electron. In our tests an imbalance of under 0.2 electron followed the gradient poorly. In a few test crystals an s electron was worth about +3.6 mm/s of shift, and a p electron −0.4.", "The remaining notes are on the crystal's structure and ground state.", "Spin–orbit coupling takes the ground state's density of states at the Fermi level from 0.52 to 0.63 per eV per atom."]}, "run_times": {"this_property": ["r²SCAN+rVV10 single point with electric field gradients, 2 runs (4 atoms): 11 s (3,456 k-points) and 27 s (9,248 k-points) on 16 vCPUs (Intel Xeon).", "r²SCAN+rVV10 single point (4 atoms, 1,936 k-points): 37 s on 4 vCPUs (Intel Xeon).", "Together these used 13 vCPU-minutes."]}}